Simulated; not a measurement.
{"formula": "InAlAs2", "space_group": "I-42d", "property": "point defect", "of": {"defect": "As on In's site"}, "method": {"name": "HSE06 supercell at one k-point, with the atoms held where r²SCAN+rVV10 left them after a search in PBEsol, and corrected for its size", "program": "VASP 6.6.1, with our DFT code for the band gap and the permittivities, and pydefect 0.10.1 for the correction", "known_error": "This sort of defect wasn't checked systematically, but donors' levels deeper than 0.1 eV were 0.3 eV from measured ones on average, and anion vacancies' 0.5 eV."}, "notes": ["Charges from +2 to −4 were calculated, in a supercell of 48 atoms whose images lie 11.0 Å apart. There, at one mean-value k-point, away from Γ, VASP relaxed 27 defect structures with PBEsol, and then, with r²SCAN+rVV10, the best at each charge that the defect held. A relaxation stops, often at its first step in the second functional, once it is predicted to gain under 4 meV more in the first or 8 meV in the second, and that gain is counted. One that runs out of steps may have up to 50 meV left. The size correction (after Kumagai and Oba) uses a static permittivity of 12.2 to 12.3 by axis.", "Only the nearest neighbours are listed, so longer bonds may be left out.", "The remaining notes are on the crystal's structure and ground state.", "The gap in r²SCAN+rVV10 is typically 20 to 30% too narrow, by our tests."], "values": {"host_band_gap_eV": 1.64, "stable_charges": [2, 1, 0], "transition_levels": [{"charges": "+2/+1", "above_valence_band_eV": 0.43, "below_conduction_band_eV": 1.21}, {"charges": "+1/0", "above_valence_band_eV": 0.83, "below_conduction_band_eV": 0.81}]}, "structure": {"cell": {"a": 5.871, "c": 11.689}, "sites": [["In", "4a", 0, 0, 0], ["Al", "4b", 0, 0, 0.5], ["As", "8d", 0.2761, 0.25, 0.125]], "relaxed_in": "r²SCAN+rVV10", "starting_structure": "a calculated one from the Alexandria database"}, "ground_state": {"method": "r²SCAN+rVV10", "program": "our DFT code", "energy_above_hull_meV_per_atom": 0, "magnetic_order": "none"}, "notes_on_the_results": {"notes": ["VASP then ran HSE06 on four of the defect's structures and on the perfect cell, with the atoms held. Those are the states that were stable in r²SCAN or might become so, and the hybrid hasn't tested any other charge. The valence-band top is the perfect cell's highest level, moved by r²SCAN's step from its k-point to the true top, and the gap of 1.6 eV is HSE06's by our DFT code.", "As the Fermi level rises through the gap, the defect's charge goes from +2 to +1, then 0. (+2/+1) lies 0.43 eV above the valence-band top and 1.21 eV below the conduction-band bottom. (+1/0) lies 0.83 eV above the valence-band top and 0.81 eV below the conduction-band bottom. No negative state was found to be stable in the gap (though the crossing (0/−1) lies only 0.31 eV inside the conduction band).", "Counting from the valence-band top, the study from r²SCAN+rVV10's energies, in the same gap, has (+2/+1) at 0.28 eV; (+1/0) at 0.72 eV.", "At a charge of +2, it has 4 As at 2.50 Å, where In had 4 As at 2.63 Å. At a charge of +1, with one unpaired electron and 80% of the atoms' spin on five As, it has 4 As at 2.56 Å, where In had 4 As at 2.63 Å. At a charge of 0, it has 4 As at 2.60 to 2.65 Å, where In had 4 As at 2.63 Å.", "The remaining notes are on the crystal's structure and ground state.", "An estimate puts this formula's other structure higher. It rests on a stored DFT result in our DFT code's r²SCAN, shifted by a fit to the scale of our DFT code's r²SCAN+rVV10. Only the shift depends on a structure that a learned potential relaxed."]}, "run_times": {"this_property": ["Our DFT code, r²SCAN single point, 2 runs (8 atoms): 7 s (75 k-points) and 9 s (200 k-points) on 4 vCPUs (AMD EPYC).", "Our DFT code, r²SCAN single point with band energies, 3 runs (8 atoms): from 5 s (5×5×5 k-mesh, bands at 4 k-points) to 12 s (75 k-points, bands at 49 k-points) on 4 vCPUs (AMD EPYC), summing to 26 s.", "Our DFT code, HSE06 single point with band energies (8 atoms, 75 k-points, bands at 3 k-points): 39 s on 16 vCPUs (AMD EPYC).", "Our DFT code, r²SCAN DFPT Γ-point phonons, permittivity and Born charges with their ground state (8 atoms, 147 k-points, 8×8×8 k-mesh for the density and further k-points of its own for the field's response): 49 s on 16 vCPUs (AMD EPYC).", "pydefect, finite-size charge corrections, 30 runs: 1 to 3 s each on 4 vCPUs, summing to 61 s.", "Its runs, timed or not, include those on the perfect crystal, and the semilocal search for the defect's structures."]}}